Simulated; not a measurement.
{"formula": "Rh2Cu", "space_group": "C2/m", "property": "Bader charges", "method": {"name": "r²SCAN, with Bader's analysis of the density", "program": "our DFT code", "known_error": "In our tests on over 100 crystals, our DFT code's and VASP's mean charges of an element differed by 0.01 e in the median, and by about 0.3 e at most, in perchlorates, where our DFT code's match a calculation with all the electrons."}, "notes": ["A Bader charge is not an oxidation state: in a salt it's usually smaller, and in an alloy it also counts how the atoms share the space.", "Our own script averages the atoms' charges, and gives any maximum of the density on a bond between two like atoms of a non-metal or metalloid to those atoms.", "Electrons between the atoms, as in an electride, count as an atom's unless the density has a maximum there."], "caution": "The crystal's structure or ground state is in some doubt; see the notes after the results.", "values": {"mean_charges_e": {"Rh": -0.1, "Cu": 0.2}, "mean_basin_volumes_Å3": {"Rh": 14.4, "Cu": 10.8}}, "structure": {"cell": {"a": 9.703, "b": 2.682, "c": 6.289, "beta": 105}, "sites": [["Rh", "4i", 0.1373, 0, 0.0256], ["Rh", "4i", 0.1969, 0, 0.6368], ["Cu", "4i", 0.4739, 0, 0.6891]], "relaxed_in": "r²SCAN", "starting_structure": "a calculated one from the Alexandria database"}, "ground_state": {"method": "r²SCAN", "program": "our DFT code", "energy_above_hull_meV_per_atom": 70, "magnetic_order": "ferromagnetic"}, "notes_on_the_results": {"notes": ["The remaining notes are on the crystal's structure and ground state.", "DFT often gives a metal weak moments that the real one lacks, so this one's may not be real.", "The ground state leaves out spin–orbit coupling, which is strong on Rh, and can change or remove the moments, and with them the order and any gap."]}, "run_times": {"this_property": ["Our DFT code, r²SCAN single point with Bader charges (6 atoms, 1,152 k-points, spin-polarised): 87 s on 16 vCPUs (Intel Xeon)."]}}